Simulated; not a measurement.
{"formula": "AgAu4Zn7", "space_group": "P-1", "property": "Bader charges", "method": {"name": "r²SCAN, with Bader's analysis of the density", "program": "our DFT code", "known_error": "In our tests on over 100 crystals, our DFT code's and VASP's mean charges of an element differed by 0.01 e in the median, and by about 0.3 e at most, in perchlorates, where our DFT code's match a calculation with all the electrons."}, "notes": ["Sites are numbered by element in the order of the structure's list, and are given only where an element's atoms differ by 0.05 e or more.", "A Bader charge is not an oxidation state: in a salt it's usually smaller, and in an alloy it also counts how the atoms share the space.", "Our own script averages the atoms' charges, and gives any maximum of the density on a bond between two like atoms of a non-metal or metalloid to those atoms.", "Electrons between the atoms, as in an electride, count as an atom's unless the density has a maximum there.", "The values leave out spin–orbit coupling."], "structure": {"cell": {"a": 4.933, "b": 5.08, "c": 7.93, "alpha": 95.5, "beta": 96.5, "gamma": 96.98}, "sites": [["Ag", "1a", 0, 0, 0], ["Au", "2i", 0.1622, 0.4296, 0.6623], ["Au", "2i", 0.3699, 0.8105, 0.2325], ["Zn", "1c", 0, 0.5, 0], ["Zn", "2i", 0.2352, 0.9109, 0.5509], ["Zn", "2i", 0.2709, 0.312, 0.3413], ["Zn", "2i", 0.4632, 0.7416, 0.914]], "relaxed_in": "r²SCAN", "starting_structure": "a calculated one from the Alexandria database"}, "values": {"mean_charges_e": {"Ag": -0.11, "Au": -0.68, "Zn": 0.41}, "charges_of_unlike_sites_e": {"Zn1": 0.35, "Zn2": 0.43, "Zn3": 0.45, "Zn4": 0.36}, "mean_basin_volumes_Å3": {"Ag": 18.8, "Au": 21.1, "Zn": 13.1}}, "ground_state": {"method": "r²SCAN", "program": "our DFT code", "energy_above_hull_meV_per_atom": 62, "magnetic_order": "none"}, "run_times": {"this_property": ["Our DFT code, r²SCAN single point with Bader charges (12 atoms, 480 k-points): 31 s on 16 vCPUs (AMD EPYC)."]}}